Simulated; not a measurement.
{"formula": "AgScCr2O7", "space_group": "C2", "property": "magnetic ground state among collinear orders", "method": {"name": "r²SCAN+U (U = 1 eV on Cr)", "program": "dft", "known_error": "On oxides and halides with a U in our tests, it told rightly whether a magnet has a net moment or is an antiferromagnet in 158 of 184, missed measured ordered moments by 0.3 μB on average, and gave an order to 10 of 11 that really have none. Its competing phases and elements may have used any of our builds. Put on one zero, their energies agreed within 0.13 meV per atom in nine of ten, but about one magnetic run in fifty ended in another state."}, "notes": ["The moments are spins alone, and a site's is that within a sphere whose radius is about 0.4 of its atom's shortest bond.", "A label such as O1 counts that element's sites, in the structure's order.", "The polarisation is averaged over about 0.1 eV."], "caution": "Some of these results are doubtful; see the notes after them.", "values": {"magnetic_order": "ferromagnetic", "kind_of_order_is_decided_in_this_method": true, "net_moment_μB_per_formula_unit": 2.0, "magnetisation_T": 0.16, "site_moments_μB": {"Ag": -0.05, "Cr": 0.84, "O1": -0.06, "O2": -0.03, "O3": -0.04}, "spin_polarisation_at_fermi_level_percent": 100, "whole_band_gap_of_the_insulating_spin_eV": 1.99, "list_of_orders": [{"order": "parallel spins", "energy_meV_per_magnetic_atom": 0}, {"order": "spins opposed in none of the Cr–Cr pairs at 3.28 Å, half at 3.99 Å, 1/4 at 4.43 Å, half at 4.54 Å and 1/4 at 6.07 Å", "energy_meV_per_magnetic_atom": 5.1}, {"order": "spins opposed in none of the Cr–Cr pairs at 3.28 Å, half at 3.99 Å, 1/4 at 4.43 Å, half at 4.54 Å and 3/4 at 6.07 Å", "energy_meV_per_magnetic_atom": 5.6}, {"order": "spins opposed in none of the Cr–Cr pairs at 3.28 Å, none at 3.99 Å, none at 4.43 Å, all at 4.54 Å and all at 6.07 Å", "energy_meV_per_magnetic_atom": 5.7}, {"order": "spins opposed in all of the Cr–Cr pairs at 3.28 Å, all at 3.99 Å, none at 4.43 Å, all at 4.54 Å and none at 6.07 Å", "energy_meV_per_magnetic_atom": 42}]}, "structure": {"cell": {"a": 7.08, "b": 8.684, "c": 4.919, "beta": 102.07}, "sites": [["Ag", "2a", 0, 0, 0], ["Sc", "2a", 0, 0.6125, 0], ["Cr", "4c", 0.212, 0.2785, 0.4159], ["O", "2b", 0, 0.2071, 0.5], ["O", "4c", 0.1219, 0.7871, 0.2852], ["O", "4c", 0.1645, 0.444, 0.2475], ["O", "4c", 0.2307, 0.6395, 0.8001]], "relaxed_in": "r²SCAN+U (U = 1 eV on Cr)", "starting_structure": "a calculated one from the Open Quantum Materials Database"}, "ground_state": {"method": "r²SCAN+U", "program": "dft", "energy_above_hull_meV_per_atom": 79}, "notes_on_the_results": {"notes": ["By their coarse meshes of k-points, the list's energies can be several meV off.", "This is the lowest state found from 22 collinear starts. The list's distances and energies, per Cr, are from rougher runs with fewer k-points, on the structure relaxed from parallel spins. With the full k-points, and relaxed only where that promised a gain, the best other state of short period (spins opposed in none of the pairs at 3.28 Å, none at 3.99 Å, none at 4.43 Å, all at 4.54 Å and all at 6.07 Å) lies 5.7 meV per Cr higher. An order that turns over less often, as with two layers up and two down, or unevenly, as with one spin in four, lies closer to parallel spins, at +5.1 meV per Cr with the full k-points, but isn't counted as the best other state. The list leaves out further states, from +7.2 up.", "The electrons with a U may settle in several states, and this is the lowest that a search found in this cell.", "It is a half-metal, with its gap in the minority spin.", "The crystal comes out as a metal with its U, which suits insulators: a U favours moments, and an order of charges or orbitals that would open a gap can be missed."]}}